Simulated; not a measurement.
{"formula": "Li5SbS3I2", "space_group": "Pnnm", "property": "Mössbauer parameters", "of": {"nucleus": "121Sb"}, "method": {"name": "r²SCAN", "program": "dft", "known_error": "In our tests its isomer shifts missed 16 measured ones by 0.5 mm/s on average, and its quadrupole couplings missed 83 measured ones of various elements, three of them Sb's, by 10% in the median."}, "notes": ["The parameters are for atoms at rest. Velocities are for the γ ray of 37.13 keV. The coupling is eQVzz, for the ground level's tabulated quadrupole moment Q of −543 mb (Stone, IAEA, INDC(NDS)-0833, 2021).", "The isomer shift is against InSb, from the density at the nucleus by a straight line that is fitted to the measured shifts of 16 sites. In our tests that line put InSb itself at +0.47 mm/s, and not at zero. How well it ranks similar crystals hasn't been tested.", "Spin–orbit coupling is left out, which can move the gradients at and beside Sb and I. In our tests it moved some heavy elements' by next to nothing, and Bi's in Bi₂Se₃ by over half.", "The remaining notes are on the crystal's structure and ground state.", "The gap in r²SCAN is typically 20 to 30% too narrow, by our tests."], "caution": "The crystal's structure or ground state is in some doubt; see the notes after the results.", "structure": {"cell": {"a": 10.453, "b": 13.536, "c": 7.539}, "sites": [["Li", "4g", 0.1878, 0.0386, 0], ["Li", "8h", 0.0611, 0.4026, 0.231], ["Li", "8h", 0.2016, 0.748, 0.2509], ["Sb", "4g", 0.2999, 0.5052, 0], ["S", "4g", 0.2008, 0.3404, 0], ["S", "8h", 0.1715, 0.5671, 0.2481], ["I", "4g", 0.0572, 0.8582, 0], ["I", "4g", 0.4275, 0.7627, 0]], "relaxed_in": "r²SCAN", "starting_structure": "a measured one from the Crystallography Open Database"}, "values": {"sites": {"Sb": {"isomer_shift_mm_per_s": -3.57, "quadrupole_coupling_mm_per_s": 11.82, "Vzz_1e21_V_per_m2": -27.0, "asymmetry": 0.02, "Vzz_axis": "at 60° to its shortest bond (to S)"}}}, "ground_state": {"method": "r²SCAN", "program": "dft", "energy_above_hull_meV_per_atom": 0, "magnetic_order": "none"}, "notes_on_the_results": {"notes": ["By Löwdin's projections, Sb's valence shell holds 1.76 s and 2.50 p electrons, of which the p orbital along the axis of Vzz holds 1.05 electrons, and the two across it 0.73 each on average. These counts move charge from anions to cations, so they compare only between sites with like neighbours, and to about 0.03 electron. In our tests such counts followed large changes of a gradient, but not always those of about 10%. In a few test crystals an s electron was worth about −19 mm/s of shift, and a p electron +1.", "The remaining notes are on the crystal's structure and ground state.", "The competing phase LiI in space group P6_3mc has its ions in tetrahedra, and isn't the usual form, which is rock salt."]}, "run_times": {"this_property": ["r²SCAN single point with electric field gradients (44 atoms, 54 k-points): 23 s on 16 vCPUs (AMD EPYC).", "r²SCAN single point (44 atoms, 54 k-points): 37 s on 16 vCPUs (AMD EPYC).", "Together these used 16 vCPU-minutes."]}}